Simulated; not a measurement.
{"formula": "Ra2ScIrO6", "space_group": "Fm-3m", "property": "band gap", "method": {"name": "HSE06, without phonons or spin–orbit coupling", "program": "dft", "known_error": "In our one test on a magnet of a 4d or 5d metal HSE06's gap was about 2 eV wider than the measured one, and in 44 magnetic insulators of 3d metals it missed by 0.7 eV on average."}, "notes": ["The least direct gap is taken within one spin.", "HSE06's band edges were sought on its k-mesh, at points where the ground state's bands lie at or near their edges, and where its own levels pointed to a narrower gap. So a place that symmetry doesn't fix is usually taken from those bands, and is only rough.", "HSE06 with spin–orbit coupling isn't set up here for magnets.", "Spin–orbit coupling, which is left out, may change this gap.", "An atomic sphere holds only a third to three quarters of a 4d or 5d ion's spin.", "Coordinates of k are in the reciprocal axes of the conventional cell.", "The remaining notes are on the crystal's structure and ground state.", "Nearly all the compounds of Ra from which the hull is built are copies of like elements' compounds, so a missing competing phase is likelier than usual.", "Without a U, r²SCAN can turn an insulating oxide or halide with moments into a metal.", "The magnetic orders were compared without spin–orbit coupling, which is strong on Ir, and can change which is lowest.", "r²SCAN can give a metal moments that are too large, or that the real one lacks, and can choose the wrong order."], "caution": "Some of these results are doubtful; see the notes after them.", "structure": {"cell": {"a": 8.246}, "sites": [["Ra", "8c", 0.25, 0.25, 0.25], ["Sc", "4a", 0, 0, 0], ["Ir", "4b", 0.5, 0.5, 0.5], ["O", "24e", 0.2584, 0, 0]], "relaxed_in": "r²SCAN", "starting_structure": "a guess, made by putting other elements into another crystal's structure, with its cell estimated from like compounds, by learned potentials and a fit to DFT's volumes"}, "values": {"band_gap_eV": 0.77, "gap_type": "indirect", "valence_top_at": "near k = (0.6, 0.6, 0.2)", "conduction_bottom_at": "Γ", "least_direct_gap_eV": 1.04, "least_direct_gap_at": "near k = (0.42, 0.23, 0.19)", "band_gap_with_spin_orbit_eV": null, "sizes_of_the_largest_moments_within_atomic_spheres_μB": {"Ir": 0.9, "O": 0.12}}, "ground_state": {"method": "r²SCAN", "program": "dft", "energy_above_hull_meV_per_atom": 0, "band_gap_eV": 0.0, "band_gap_with_spin_orbit_eV": 0.0, "magnetic_order": "ferromagnetic"}, "notes_on_the_results": {"notes": ["Both edges belong to the minority spin.", "HSE06's state is the lower of two that were found with the d or f orbitals filled differently, by 17 meV per atom.", "HSE06 can hold up moments and open a false gap in a compound of a 4d or 5d metal that is really a metal, as many ruthenates and molybdates are.", "The structure was relaxed as a metal's, since r²SCAN leaves it no gap.", "The remaining notes are on the crystal's structure and ground state.", "The Ir ions lie on a symmetry axis and, by a rough count from the net moment, may have their d level partly filled. Uniform strains that split it led to no clearly lower state, but no run started from a Jahn–Teller distortion that alternates from ion to ion. So r²SCAN could have missed a gap that needs such a distortion, or an order of the orbitals or charges.", "By the formula's charges, its Ir has four 5d electrons, and in an octahedron spin–orbit coupling usually leaves such an ion with no moment (J = 0). So the real crystal may well have no moments on Ir, and no order of them. In our tests K₂OsBr₆ and Ba₂YIrO₆ kept their moments even with the coupling, though both are really non-magnetic (Warzanowski et al., doi:10.1103/PhysRevB.108.125120, 2023; and Hammerath et al., arXiv:1707.06027, 2017)."]}, "run_times": {"this_property": ["HSE06 single point with band energies, 5 runs (10 atoms, 5×5×5 k-mesh, spin-polarised): from 29 s to 60 s (both of those: bands at 15 k-points) on 32 vCPUs, summing to 3.7 min.", "PBEsol+U single point, 4 runs (10 atoms, 16 k-points, spin-polarised): 6 to 10 s each on 4 vCPUs (AMD EPYC), summing to 32 s.", "PBEsol+U search for the lowest filling of the orbitals (10 atoms, 16 k-points, spin-polarised, light settings): 62 s on 4 vCPUs (AMD EPYC).", "Together these used 2.1 vCPU-hours."]}}